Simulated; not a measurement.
{"formula": "Y2NiFeO6", "space_group": "P2_1/c", "property": "Bader charges", "method": {"name": "r²SCAN+U (U = 2.4 eV on Ni and 2.5 eV on Fe), with Bader's analysis of the density", "program": "our DFT code", "known_error": "In our tests on over 100 crystals, our DFT code's and VASP's mean charges of an element differed by 0.01 e in the median, and by about 0.3 e at most, in perchlorates, where our DFT code's match a calculation with all the electrons."}, "notes": ["A Bader charge is not an oxidation state: in a salt it's usually smaller, and in an alloy it also counts how the atoms share the space.", "Our own script averages the atoms' charges, and gives any maximum of the density on a bond between two like atoms of a non-metal or metalloid to those atoms.", "Electrons between the atoms, as in an electride, count as an atom's unless the density has a maximum there.", "The remaining notes are on the crystal's structure and ground state.", "r²SCAN+U can choose the wrong magnetic order, or give one to a crystal that really has none."], "caution": "The crystal's structure or ground state is in some doubt; see the notes after the results.", "structure": {"cell": {"a": 5.231, "b": 5.605, "c": 9.116, "beta": 124.65}, "sites": [["Y", "4e", 0.23, 0.075, 0.7498], ["Ni", "2a", 0, 0, 0], ["Fe", "2d", 0.5, 0, 0.5], ["O", "4e", 0.1447, 0.1886, 0.4472], ["O", "4e", 0.2534, 0.6961, 0.4447], ["O", "4e", 0.3589, 0.0338, 0.252]], "relaxed_in": "r²SCAN+U (U = 2.4 eV on Ni and 2.5 eV on Fe)", "starting_structure": "a calculated one from the Alexandria database"}, "values": {"mean_charges_e": {"Y": 2.25, "Ni": 1.38, "Fe": 1.92, "O": -1.3}, "mean_basin_volumes_Å3": {"Y": 11.9, "Ni": 7.9, "Fe": 7.0, "O": 11.9}}, "ground_state": {"method": "r²SCAN+U", "program": "our DFT code", "energy_above_hull_meV_per_atom": 12, "magnetic_order": "ferromagnetic"}, "notes_on_the_results": {"notes": ["The remaining notes are on the crystal's structure and ground state.", "The crystal comes out as a metal with its U, which suits insulators: a U favours moments, and an order of charges or orbitals that would open a gap can be missed."]}, "run_times": {"this_property": ["Our DFT code, r²SCAN+U single point with Bader charges (20 atoms, 512 k-points, spin-polarised): 1.9 min on 16 vCPUs (AMD EPYC)."]}}